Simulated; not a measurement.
{"formula": "MgMn4Ta4Nb4O24", "space_group": "P2", "property": "band gap", "method": {"name": "HSE06, without phonons or spin–orbit coupling", "program": "dft", "known_error": "In our tests on 44 magnetic insulators of 3d metals, HSE06 missed the measured gap, mostly an edge of absorption, by 0.7 eV on average, and was usually too wide."}, "notes": ["Whether the gap is direct is judged in the zone of the magnetic cell, which is twice as large as the crystal's primitive cell and folds its bands.", "Spin–orbit coupling, which is left out, may change this gap.", "An atomic sphere holds only a third to three quarters of a 4d or 5d ion's spin.", "The remaining notes are on the crystal's structure and ground state.", "r²SCAN+U can choose the wrong magnetic order, or give one to a crystal that really has none."], "caution": "Some of these results are doubtful; see the notes after them.", "structure": {"cell": {"a": 5.111, "b": 5.88, "c": 14.501, "beta": 90.26}, "sites": [["Mg", "1a", 0, -0.0051, 0], ["Mn", "1a", 0, 0.5265, 0], ["Mn", "1b", 0, 0.114, 0.5], ["Mn", "1c", 0.5, 0.2549, 0], ["Mn", "1d", 0.5, 0.7738, 0.5], ["Ta", "2e", 0.0157, 0.6128, 0.6571], ["Ta", "2e", 0.4913, 0.7462, 0.1583], ["Nb", "2e", 0.0078, 0.0981, 0.8134], ["Nb", "2e", 0.4852, 0.2672, 0.3411], ["O", "2e", 0.1467, 0.2503, 0.9201], ["O", "2e", 0.1553, 0.8289, 0.5824], ["O", "2e", 0.1542, 0.3249, 0.2557], ["O", "2e", 0.158, 0.8075, 0.243], ["O", "2e", 0.1747, 0.3483, 0.5978], ["O", "2e", 0.1935, 0.8001, 0.9085], ["O", "2e", 0.2955, 0.0115, 0.0965], ["O", "2e", 0.3131, 0.5529, 0.4021], ["O", "2e", 0.3385, 0.5634, 0.7455], ["O", "2e", 0.3445, 0.5314, 0.0828], ["O", "2e", 0.3415, 0.065, 0.419], ["O", "2e", 0.3432, 0.0457, 0.7575]], "relaxed_in": "r²SCAN+U (U = 1.7 eV on Mn)", "starting_structure": "a calculated one from the Materials Project"}, "values": {"band_gap_eV": 1.29, "gap_type": "indirect", "least_direct_gap_eV": 1.36, "band_gap_with_spin_orbit_eV": null, "sizes_of_the_largest_moments_within_atomic_spheres_μB": {"Mn": 4.23, "Nb": 0.35}}, "ground_state": {"method": "r²SCAN+U", "program": "dft", "energy_above_hull_meV_per_atom": 64, "band_gap_eV": 0.53, "band_gap_with_spin_orbit_eV": 0.52, "magnetic_order": "antiferromagnetic"}, "notes_on_the_results": {"notes": ["HSE06 can hold up moments and open a false gap in a compound of a 4d or 5d metal that is really a metal, as many ruthenates and molybdates are.", "HSE06 with spin–orbit coupling isn't set up here for magnets. The change that the coupling makes in r²SCAN+U would leave a gap of 1.28 eV, but what it does to this partly filled shell there needn't hold in HSE06."]}, "run_times": {"this_property": ["HSE06 single point with band energies (74 atoms, 6 k-points, bands at 1 k-point, spin-polarised): 1.7 min on 32 vCPUs (Intel Xeon)."]}}